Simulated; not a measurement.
{"formula": "Sn6As5", "space_group": "C2/m", "property": "Bader charges", "method": {"name": "r²SCAN+rVV10, with Bader's analysis of the density", "program": "our DFT code", "known_error": "In our tests on over 100 crystals, our DFT code's and VASP's mean charges of an element differed by 0.01 e in the median, and by about 0.3 e at most, in perchlorates, where our DFT code's match a calculation with all the electrons."}, "notes": ["A Bader charge is not an oxidation state: in a salt it's usually smaller, and in an alloy it also counts how the atoms share the space.", "Our own script averages the atoms' charges, and gives any maximum of the density on a bond between two like atoms of a non-metal or metalloid to those atoms.", "Electrons between the atoms, as in an electride, count as an atom's unless the density has a maximum there.", "The values leave out spin–orbit coupling."], "structure": {"cell": {"a": 7.01, "b": 12.271, "c": 6.992, "beta": 109.63}, "sites": [["Sn", "4i", 0.2435, 0, 0.7473], ["Sn", "8j", 0.2458, 0.1707, 0.2476], ["As", "2a", 0, 0, 0], ["As", "4g", 0, 0.3274, 0], ["As", "4h", 0, 0.1646, 0.5]], "relaxed_in": "r²SCAN+rVV10", "starting_structure": "a calculated one from the Alexandria database"}, "values": {"mean_charges_e": {"Sn": 0.64, "As": -0.77}, "mean_basin_volumes_Å3": {"Sn": 25.7, "As": 25.8}}, "ground_state": {"method": "r²SCAN+rVV10", "program": "our DFT code", "energy_above_hull_meV_per_atom": 93, "magnetic_order": "none"}, "run_times": {"this_property": ["Our DFT code, r²SCAN+rVV10 single point with Bader charges (11 atoms, 288 k-points): 15 s on 16 vCPUs (AMD EPYC)."]}}